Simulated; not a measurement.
{"material": "amorphous B₀.₆Hf₀.₄O₁.₇ on monolayer MoTe₂", "family": "amorphous insulators on monolayer channels", "design": {"channel": "MoTe2", "host": "B", "guest": "Hf", "share": 0.4, "nitrogen": 0}, "what": "one periodic stack of amorphous B₀.₆Hf₀.₄O₁.₇ and monolayer MoTe₂, with two interfaces", "formula": "Hf24Mo12B36H8O106Te24", "method": "A stack is periodic, with one perfect trigonal prismatic sheet of 12 formula units between the two faces of a film of the insulator. The film was melted and quenched alone by the learned potential PET-MAD, with every mass set to 25 u, and four hydrogens on each face, which extra anions balance (two H₂O in an oxide). Restraints kept it within 21 Å, the anions apart, and each hydrogen on an anion near its face. That potential, with D3's dispersion, laid the sheet on the film and set the stack's height. Then r²SCAN+rVV10 relaxed its atoms for up to about eight steps at Γ, and r²SCAN at one other k-point lined up the sheet and the film's middle by the potentials at their atoms. The insulator's edges are medians over 6 cells of the glass alone, which PET-MAD quenched and r²SCAN relaxed. They are from PBE0 with 1/ε∞ of exact exchange, in one snapshot of PET-MAD's zero-point and 300 K vibrations. The sheet is cut from the 2H crystal, as r²SCAN+rVV10 relaxes that. Its edges are the free sheet's in HSE06, each moved as spin–orbit coupling moves r²SCAN's. The code is our DFT code, but for the crystal, the spin–orbit shifts and the glass's ε∞, which are VASP's.", "check_against_measurements": {"summary": "This method failed its check, against 20 barriers for holes by photoemission on MoS₂ and WS₂ of one or more layers. A change of insulator was 1.31 eV off (root mean square), where 0.5 was allowed and predicting no change gives 1.28. The values were 1.0 eV off, and the worst, one each of TiO₂ and ZnO, 2.5 eV. Three changes of channel on silica were 0.95 eV off, against 0.57. Six conduction edges by internal photoemission were from 0.4 eV too low to 1.4 eV too high. These figures are from before hydrogen was tethered to the anions in the melt. The channel's gap, which the barrier for electrons subtracts, is unchecked, as are the density, the permittivity and the bonds.", "properties": {}}, "caveats": ["The barriers rest on the dipoles of the film's faces, which the potential and the assumed amount of hydrogen set, and the standard errors leave that out. The potential feels no long-range field, and nothing keeps a film unpolarised. So a stack's barriers are for the film's middle, between faces whose own can differ by 2 eV. An insulator that is grown on a sheet may meet it quite differently, and its screening of the sheet's gap isn't included.", "A stack has a gap if r²SCAN gives it over 0.3 eV at its one k-point. The others are averaged in, and the mean is unsound if they are the majority.", "By our own rule, a cell is partly crystallised if its cations' strongest Bragg peak is over half a perfect crystal's. Glassy ones have 0.15 to 0.4 of it, and some lie between.", "The hybrid's gaps of these glasses can miss those of real films by about 2 eV either way. Silica's is 9.9 eV against a measured 8.9 (Afanas'ev and Stesmans, 2000).", "The quick quench leaves defects in some films, such as molecules of water, or silicon with under four anions."], "this_stack": {"electron_barrier_ev": 2.755, "hole_barrier_ev": 3.759, "r2scan_gap_at_one_k_point_ev": 1.532}, "mean_of_all_stacks": {"electron_barrier_ev": 2.137, "hole_barrier_ev": 4.378, "percent_with_a_gap": 100.0}, "partly_crystallised": false, "strongest_bragg_peak_of_the_cations": 0.16, "closest_pair_across_without_hydrogen": {"atoms": "Te–B", "angstrom": 3.31}, "hydrogens_on_no_anion": 0, "oxygens_with_two_or_more_hydrogens": 0, "quench_ps": 14.1, "structure_from_learned_potential": {"lattice_angstrom": [[12.271, 0.0, 0.0], [-6.135, 10.627, 0.0], [0.0, 0.0, 26.873]], "sites_fractional": [["Mo", 0.1657, 0.6573, 0.075], ["Te", 0.8328, 0.3238, 0.0082], ["Te", 0.8322, 0.3233, 0.1422], ["Mo", 0.3323, 0.9914, 0.0748], ["Te", 0.9983, 0.6569, 0.0087], ["Te", 0.9991, 0.6574, 0.1419], ["Mo", 0.1657, 0.157, 0.0752], ["Te", 0.8329, 0.8248, 0.0083], ["Te", 0.8318, 0.8241, 0.1421], ["Mo", 0.3317, 0.4912, 0.0749], ["Te", 0.9983, 0.1565, 0.009], ["Te", 0.999, 0.1578, 0.142], ["Mo", 0.4995, 0.8242, 0.0749], ["Te", 0.1648, 0.4905, 0.0078], ["Te", 0.1653, 0.4912, 0.1421], ["Mo", 0.4995, 0.3247, 0.0746], ["Te", 0.1649, 0.9902, 0.0078], ["Te", 0.1665, 0.9912, 0.1422], ["Mo", 0.6656, 0.6578, 0.0749], ["Te", 0.3315, 0.3238, 0.0081], ["Te", 0.3334, 0.3244, 0.1413], ["Mo", 0.8317, 0.9907, 0.0754], ["Te", 0.4986, 0.6569, 0.0081], ["Te", 0.4986, 0.6576, 0.1418], ["Mo", 0.6658, 0.157, 0.075], ["Te", 0.3326, 0.824, 0.0081], ["Te", 0.3331, 0.8245, 0.1415], ["Mo", 0.8323, 0.4901, 0.0754], ["Te", 0.4995, 0.1576, 0.0079], ["Te", 0.4995, 0.1584, 0.1416], ["Mo", 0.9995, 0.8248, 0.0753], ["Te", 0.6666, 0.4911, 0.008], ["Te", 0.6652, 0.4908, 0.1418], ["Mo", 0.9992, 0.3245, 0.0751], ["Te", 0.666, 0.9905, 0.008], ["Te", 0.6652, 0.9907, 0.1421], ["Hf", 0.3235, 0.0032, 0.6942], ["O", 0.7748, 0.0382, 0.6914], ["Hf", 0.721, 0.0791, 0.3648], ["O", 0.7227, 0.2565, 0.4794], ["B", 0.0712, 0.8181, 0.2899], ["Hf", 0.029, 0.8161, 0.648], ["O", 0.8662, 0.8464, 0.7821], ["B", 0.5506, 0.9232, 0.2717], ["O", 0.8861, 0.4708, 0.4699], ["B", 0.2926, 0.4701, 0.2823], ["O", 0.1818, 0.2735, 0.8192], ["O", 0.3202, 0.0016, 0.3887], ["O", 0.3666, 0.5809, 0.2568], ["B", 0.1941, 0.7598, 0.678], ["O", 0.2156, 0.8519, 0.6405], ["B", 0.1607, 0.8339, 0.8566], ["Hf", 0.0576, 0.901, 0.7642], ["B", 0.8954, 0.2891, 0.6033], ["O", 0.7504, 0.5525, 0.7729], ["B", 0.7247, 0.7407, 0.312], ["O", 0.4936, 0.6647, 0.8218], ["O", 0.5484, 0.3686, 0.7837], ["O", 0.2398, 0.462, 0.4306], ["O", 0.8687, 0.2523, 0.3498], ["O", 0.0539, 0.0661, 0.7869], ["O", 0.5763, 0.5677, 0.5286], ["O", 0.0335, 0.3093, 0.904], ["Hf", 0.6447, 0.114, 0.5332], ["O", 0.6505, 0.2815, 0.6725], ["Hf", 0.9831, 0.0763, 0.4107], ["B", 0.4786, 0.5812, 0.7862], ["O", 0.6501, 0.8058, 0.4553], ["O", 0.8403, 0.0029, 0.353], ["Hf", 0.2064, 0.1694, 0.6615], ["B", 0.9802, 0.1984, 0.8905], ["Hf", 0.2081, 0.8159, 0.4196], ["O", 0.5175, 0.008, 0.2531], ["O", 0.4552, 0.6812, 0.4027], ["B", 0.5743, 0.779, 0.8438], ["O", 0.8053, 0.9263, 0.517], ["O", 0.4422, 0.4994, 0.5962], ["O", 0.0692, 0.8224, 0.8255], ["Hf", 0.9788, 0.5519, 0.3312], ["O", 0.2861, 0.4657, 0.3335], ["O", 0.3784, 0.1921, 0.7039], ["O", 0.9819, 0.685, 0.5876], ["Hf", 0.9258, 0.7538, 0.442], ["B", 0.5281, 0.3769, 0.4062], ["O", 0.395, 0.1194, 0.3023], ["B", 0.005, 0.5649, 0.4804], ["O", 0.4596, 0.0765, 0.8032], ["O", 0.1743, 0.1451, 0.4145], ["O", 0.6389, 0.9636, 0.3068], ["O", 0.0787, 0.5511, 0.516], ["Hf", 0.2432, 0.5337, 0.4986], ["O", 0.6796, 0.8732, 0.8225], ["O", 0.0136, 0.5024, 0.2666], ["O", 0.5854, 0.4342, 0.6839], ["O", 0.2671, 0.6843, 0.4434], ["O", 0.7302, 0.6413, 0.4676], ["O", 0.0138, 0.1151, 0.6551], ["B", 0.8853, 0.0574, 0.5265], ["B", 0.3332, 0.0004, 0.8085], ["O", 0.9843, 0.1334, 0.4869], ["O", 0.1308, 0.757, 0.8972], ["O", 0.8497, 0.1268, 0.7724], ["O", 0.645, 0.6616, 0.2767], ["O", 0.433, 0.7634, 0.6121], ["O", 0.0562, 0.4502, 0.3633], ["B", 0.7091, 0.2869, 0.7173], ["B", 0.699, 0.612, 0.5165], ["Hf", 0.4739, 0.817, 0.4631], ["B", 0.0223, 0.1772, 0.6057], ["O", 0.5326, 0.0894, 0.5948], ["O", 0.8167, 0.1263, 0.5172], ["O", 0.6921, 0.7097, 0.3603], ["O", 0.0021, 0.2821, 0.6079], ["O", 0.3652, 0.9092, 0.4622], ["O", 0.9113, 0.4083, 0.6025], ["O", 0.2956, 0.091, 0.6221], ["Hf", 0.8578, 0.9956, 0.8105], ["B", 0.772, 0.8757, 0.4713], ["O", 0.2129, 0.2319, 0.7367], ["O", 0.5848, 0.1448, 0.3486], ["O", 0.7739, 0.1892, 0.601], ["O", 0.8338, 0.1065, 0.4284], ["O", 0.1263, 0.981, 0.6925], ["B", 0.7999, 0.1241, 0.7278], ["O", 0.3338, 0.5618, 0.6514], ["O", 0.3243, 0.2502, 0.5399], ["O", 0.9204, 0.0818, 0.8768], ["O", 0.3321, 0.3693, 0.6641], ["O", 0.2352, 0.8123, 0.7225], ["O", 0.1515, 0.6908, 0.3631], ["B", 0.908, 0.7036, 0.5508], ["O", 0.4154, 0.6642, 0.5078], ["Hf", 0.2565, 0.3261, 0.3888], ["O", 0.0572, 0.2577, 0.378], ["B", 0.335, 0.6423, 0.6149], ["O", 0.8691, 0.6203, 0.3869], ["O", 0.7909, 0.4387, 0.3415], ["O", 0.564, 0.9389, 0.5176], ["O", 0.0473, 0.6796, 0.4589], ["O", 0.0234, 0.0052, 0.3421], ["Hf", 0.7558, 0.6982, 0.7382], ["B", 0.5949, 0.3512, 0.6534], ["O", 0.4903, 0.1357, 0.5057], ["O", 0.4906, 0.2573, 0.414], ["B", 0.4051, 0.699, 0.2772], ["O", 0.9379, 0.3107, 0.4674], ["Hf", 0.6313, 0.0743, 0.6509], ["O", 0.6483, 0.4748, 0.3935], ["O", 0.0826, 0.8757, 0.4084], ["B", 0.8914, 0.1788, 0.4726], ["B", 0.7658, 0.5056, 0.3744], ["O", 0.4855, 0.0114, 0.6942], ["O", 0.1556, 0.2169, 0.5914], ["B", 0.2375, 0.2847, 0.5501], ["O", 0.9275, 0.0718, 0.5768], ["O", 0.2579, 0.4712, 0.8578], ["O", 0.9367, 0.8756, 0.6135], ["O", 0.5964, 0.7208, 0.5877], ["O", 0.8381, 0.8453, 0.299], ["B", 0.8456, 0.342, 0.4726], ["O", 0.2857, 0.9246, 0.8497], ["O", 0.781, 0.6206, 0.5532], ["B", 0.4937, 0.1305, 0.3206], ["O", 0.7253, 0.3522, 0.7582], ["O", 0.1113, 0.6389, 0.6639], ["B", 0.9909, 0.3182, 0.3637], ["O", 0.2219, 0.3622, 0.2561], ["O", 0.987, 0.7033, 0.289], ["B", 0.2678, 0.4009, 0.8219], ["O", 0.9619, 0.788, 0.515], ["O", 0.2274, 0.3786, 0.5291], ["O", 0.4942, 0.8026, 0.2512], ["Hf", 0.5835, 0.6337, 0.4166], ["B", 0.6732, 0.4272, 0.7724], ["Hf", 0.8325, 0.9474, 0.6392], ["O", 0.3688, 0.4571, 0.7875], ["O", 0.5439, 0.796, 0.891], ["Hf", 0.0595, 0.5701, 0.5945], ["Hf", 0.2616, 0.5987, 0.3765], ["B", 0.5571, 0.8008, 0.6046], ["Hf", 0.4787, 0.0876, 0.4313], ["B", 0.8994, 0.95, 0.3283], ["O", 0.6483, 0.9216, 0.6175], ["O", 0.9457, 0.7534, 0.7141], ["O", 0.5784, 0.998, 0.4168], ["O", 0.2862, 0.2419, 0.3329], ["Hf", 0.4341, 0.3623, 0.7305], ["O", 0.1579, 0.93, 0.2903], ["B", 0.5351, 0.5979, 0.571], ["O", 0.7529, 0.2017, 0.7125], ["O", 0.8705, 0.8905, 0.4389], ["O", 0.5537, 0.3273, 0.6059], ["O", 0.2581, 0.0033, 0.7711], ["O", 0.4507, 0.4315, 0.4125], ["Hf", 0.2207, 0.0666, 0.3489], ["Hf", 0.4269, 0.181, 0.5689], ["O", 0.5562, 0.5951, 0.7484], ["B", 0.3697, 0.4773, 0.6376], ["B", 0.1509, 0.191, 0.7797], ["O", 0.2361, 0.599, 0.5828], ["O", 0.3511, 0.7116, 0.3182], ["O", 0.751, 0.796, 0.6817], ["H", 0.4416, 0.9686, 0.2336], ["H", 0.6656, 0.6956, 0.2437], ["H", 0.0136, 0.5457, 0.2369], ["H", 0.2318, 0.3787, 0.221], ["H", 0.2055, 0.7734, 0.9151], ["H", 0.5072, 0.0699, 0.8303], ["H", 0.469, 0.7212, 0.902], ["H", 0.1805, 0.4224, 0.8772]]}, "structure_after_r2scan": {"lattice_angstrom": [[12.271, 0.0, 0.0], [-6.135, 10.627, 0.0], [0.0, 0.0, 26.873]], "sites_fractional": [["Mo", 0.1634, 0.637, 0.0755], ["Te", 0.8293, 0.3031, 0.0083], ["Te", 0.8302, 0.3035, 0.1431], ["Mo", 0.3284, 0.97, 0.0757], ["Te", 0.9954, 0.6364, 0.009], ["Te", 0.996, 0.6364, 0.1421], ["Mo", 0.1644, 0.1367, 0.0761], ["Te", 0.83, 0.804, 0.0087], ["Te", 0.8295, 0.8028, 0.1429], ["Mo", 0.3293, 0.4703, 0.0756], ["Te", 0.9956, 0.1353, 0.0102], ["Te", 0.9967, 0.1375, 0.1426], ["Mo", 0.4981, 0.805, 0.0761], ["Te", 0.1632, 0.4709, 0.0082], ["Te", 0.1623, 0.4708, 0.1419], ["Mo", 0.4965, 0.305, 0.0758], ["Te", 0.1627, 0.9704, 0.0086], ["Te", 0.1631, 0.9702, 0.1432], ["Mo", 0.6639, 0.6367, 0.0755], ["Te", 0.3295, 0.3037, 0.0087], ["Te", 0.3303, 0.3042, 0.143], ["Mo", 0.8281, 0.9686, 0.0764], ["Te", 0.4966, 0.6373, 0.009], ["Te", 0.4972, 0.6371, 0.1426], ["Mo", 0.6643, 0.1367, 0.0759], ["Te", 0.3312, 0.8041, 0.0095], ["Te", 0.3297, 0.8039, 0.1425], ["Mo", 0.8283, 0.4686, 0.0757], ["Te", 0.4967, 0.1374, 0.0093], ["Te", 0.4963, 0.1372, 0.1422], ["Mo", 0.9966, 0.8045, 0.0759], ["Te", 0.6629, 0.47, 0.0086], ["Te", 0.6631, 0.4704, 0.143], ["Mo", 0.9962, 0.3046, 0.0754], ["Te", 0.6642, 0.9707, 0.0087], ["Te", 0.6634, 0.9706, 0.1435], ["Hf", 0.3194, 0.0064, 0.691], ["O", 0.7869, 0.0682, 0.6842], ["Hf", 0.725, 0.0857, 0.3674], ["O", 0.7269, 0.2622, 0.4806], ["B", 0.0721, 0.8211, 0.2906], ["Hf", 0.0196, 0.8181, 0.6478], ["O", 0.8895, 0.8415, 0.7897], ["B", 0.5422, 0.924, 0.28], ["O", 0.8897, 0.4739, 0.4669], ["B", 0.2809, 0.4805, 0.2823], ["O", 0.1857, 0.2687, 0.8183], ["O", 0.3184, 0.007, 0.3905], ["O", 0.3474, 0.5927, 0.2564], ["B", 0.1724, 0.7558, 0.6801], ["O", 0.2107, 0.8459, 0.6414], ["B", 0.1902, 0.8493, 0.8576], ["Hf", 0.0716, 0.8888, 0.7636], ["B", 0.8909, 0.2876, 0.6034], ["O", 0.7443, 0.5604, 0.7775], ["B", 0.7291, 0.7568, 0.3052], ["O", 0.4924, 0.6611, 0.8208], ["O", 0.5451, 0.3705, 0.7826], ["O", 0.2403, 0.466, 0.4317], ["O", 0.8684, 0.2605, 0.3531], ["O", 0.0644, 0.0618, 0.785], ["O", 0.5771, 0.5824, 0.5271], ["O", 0.038, 0.3028, 0.9027], ["Hf", 0.6434, 0.1126, 0.5319], ["O", 0.6461, 0.2734, 0.6748], ["Hf", 0.9902, 0.0829, 0.4092], ["B", 0.4758, 0.5786, 0.7843], ["O", 0.6507, 0.8111, 0.4522], ["O", 0.8501, 0.0175, 0.3505], ["Hf", 0.2046, 0.1701, 0.6596], ["B", 0.9825, 0.1912, 0.8906], ["Hf", 0.2081, 0.8226, 0.4211], ["O", 0.4969, 0.0146, 0.2731], ["O", 0.4524, 0.6837, 0.4046], ["B", 0.5812, 0.7809, 0.836], ["O", 0.8039, 0.9266, 0.5147], ["O", 0.4447, 0.5047, 0.595], ["O", 0.0935, 0.8267, 0.827], ["Hf", 0.9801, 0.5589, 0.332], ["O", 0.2868, 0.4774, 0.3336], ["O", 0.3808, 0.1942, 0.6997], ["O", 0.9773, 0.6875, 0.5875], ["Hf", 0.9271, 0.7604, 0.4425], ["B", 0.5311, 0.3869, 0.4034], ["O", 0.3973, 0.1212, 0.3062], ["B", 0.005, 0.5694, 0.4804], ["O", 0.4769, 0.1001, 0.7995], ["O", 0.1818, 0.1556, 0.4128], ["O", 0.6362, 0.9586, 0.3108], ["O", 0.0751, 0.5541, 0.5173], ["Hf", 0.2403, 0.536, 0.499], ["O", 0.6916, 0.8549, 0.8117], ["O", 0.0193, 0.5101, 0.2689], ["O", 0.5863, 0.4313, 0.6827], ["O", 0.2629, 0.6864, 0.4461], ["O", 0.7288, 0.6471, 0.4652], ["O", 0.012, 0.1108, 0.654], ["B", 0.8849, 0.0568, 0.5255], ["B", 0.3514, 0.0213, 0.8068], ["O", 0.9865, 0.1344, 0.4873], ["O", 0.1696, 0.773, 0.8974], ["O", 0.8537, 0.1145, 0.769], ["O", 0.6601, 0.681, 0.2669], ["O", 0.4271, 0.7658, 0.613], ["O", 0.0568, 0.4573, 0.3657], ["B", 0.7006, 0.2828, 0.7216], ["B", 0.6969, 0.6178, 0.5141], ["Hf", 0.4749, 0.8194, 0.4656], ["B", 0.018, 0.1734, 0.6048], ["O", 0.5282, 0.0879, 0.5941], ["O", 0.8161, 0.1262, 0.5165], ["O", 0.6825, 0.7234, 0.3522], ["O", 0.9952, 0.2766, 0.6077], ["O", 0.3723, 0.9138, 0.4599], ["O", 0.9118, 0.4091, 0.6046], ["O", 0.2916, 0.0879, 0.62], ["Hf", 0.8731, 0.9923, 0.809], ["B", 0.7724, 0.8799, 0.4684], ["O", 0.2171, 0.2323, 0.735], ["O", 0.5768, 0.1302, 0.35], ["O", 0.7674, 0.1922, 0.5996], ["O", 0.8401, 0.111, 0.4283], ["O", 0.1239, 0.9824, 0.6906], ["B", 0.7972, 0.1255, 0.728], ["O", 0.3348, 0.5636, 0.6513], ["O", 0.3248, 0.2536, 0.5406], ["O", 0.9217, 0.0754, 0.8756], ["O", 0.3329, 0.3709, 0.6618], ["O", 0.1883, 0.8122, 0.7254], ["O", 0.1504, 0.6977, 0.3648], ["B", 0.9039, 0.7062, 0.5506], ["O", 0.4112, 0.6665, 0.5108], ["Hf", 0.2592, 0.3342, 0.3865], ["O", 0.0594, 0.2649, 0.3778], ["B", 0.3312, 0.6443, 0.6162], ["O", 0.8697, 0.6308, 0.3858], ["O", 0.7919, 0.4464, 0.3413], ["O", 0.5629, 0.934, 0.5219], ["O", 0.0468, 0.6859, 0.4608], ["O", 0.0322, 0.0164, 0.3402], ["Hf", 0.7585, 0.7118, 0.745], ["B", 0.5944, 0.3465, 0.6532], ["O", 0.4916, 0.1388, 0.5043], ["O", 0.5017, 0.2698, 0.4124], ["B", 0.3928, 0.7094, 0.2781], ["O", 0.9419, 0.3137, 0.4688], ["Hf", 0.6246, 0.0791, 0.652], ["O", 0.6482, 0.4897, 0.3889], ["O", 0.0833, 0.8833, 0.4106], ["B", 0.8954, 0.1813, 0.4731], ["B", 0.7667, 0.5167, 0.3723], ["O", 0.4732, 0.9985, 0.6929], ["O", 0.1525, 0.2165, 0.5905], ["B", 0.2368, 0.2874, 0.5503], ["O", 0.9247, 0.0681, 0.576], ["O", 0.2577, 0.4662, 0.8574], ["O", 0.9111, 0.8587, 0.6146], ["O", 0.5956, 0.7277, 0.5903], ["O", 0.8472, 0.8597, 0.2963], ["B", 0.8492, 0.3453, 0.4725], ["O", 0.3106, 0.9498, 0.8493], ["O", 0.7775, 0.6191, 0.5503], ["B", 0.4906, 0.1009, 0.3136], ["O", 0.7289, 0.3669, 0.7571], ["O", 0.0982, 0.6343, 0.6665], ["B", 0.9921, 0.3254, 0.3656], ["O", 0.2065, 0.3711, 0.258], ["O", 0.9848, 0.7082, 0.2901], ["B", 0.2682, 0.3971, 0.8214], ["O", 0.9584, 0.7945, 0.5161], ["O", 0.2271, 0.3823, 0.5303], ["O", 0.4804, 0.8165, 0.2522], ["Hf", 0.5874, 0.6425, 0.4111], ["B", 0.6711, 0.4347, 0.773], ["Hf", 0.8246, 0.9498, 0.6398], ["O", 0.3667, 0.4548, 0.7859], ["O", 0.5564, 0.8251, 0.8786], ["Hf", 0.055, 0.5728, 0.5951], ["Hf", 0.2603, 0.6047, 0.3789], ["B", 0.5515, 0.8051, 0.6061], ["Hf", 0.4831, 0.0956, 0.4281], ["B", 0.9084, 0.9631, 0.326], ["O", 0.6413, 0.9246, 0.6207], ["O", 0.9323, 0.7498, 0.7119], ["O", 0.5925, 0.013, 0.4236], ["O", 0.2898, 0.2534, 0.3299], ["Hf", 0.4343, 0.3645, 0.7285], ["O", 0.1632, 0.9316, 0.2904], ["B", 0.5352, 0.607, 0.5705], ["O", 0.7277, 0.1866, 0.7257], ["O", 0.8702, 0.8951, 0.436], ["O", 0.5562, 0.3226, 0.6055], ["O", 0.2714, 0.016, 0.7696], ["O", 0.4515, 0.4382, 0.4104], ["Hf", 0.2329, 0.0789, 0.3455], ["Hf", 0.4269, 0.181, 0.5672], ["O", 0.5518, 0.5937, 0.7457], ["B", 0.3708, 0.4802, 0.6362], ["B", 0.1572, 0.1874, 0.7785], ["O", 0.2293, 0.5993, 0.5856], ["O", 0.3534, 0.7253, 0.3223], ["O", 0.7538, 0.824, 0.6933], ["H", 0.4288, 0.9898, 0.2492], ["H", 0.7025, 0.7095, 0.2352], ["H", 0.0078, 0.5379, 0.2368], ["H", 0.1976, 0.3869, 0.2234], ["H", 0.2455, 0.7978, 0.9162], ["H", 0.5258, 0.0978, 0.827], ["H", 0.4794, 0.7612, 0.8938], ["H", 0.1817, 0.4156, 0.8776]]}, "definitions": "The barrier for holes is the channel's valence edge less the insulator's, and that for electrons is the insulator's conduction edge less the channel's. By our own rule, the glass's valence edge passes over one filled level for every 20 anions, which in oxides usually puts it 0.2 to 0.7 eV under the highest, and with nitrogen can put it further. Its conduction edge passes over up to as many empty levels that are spread over fewer than ten atoms.", "run_times": ["r²SCAN and HSE06 on the channel in our DFT code, 2 runs (3 to 12 atoms): 17 to 235 s each on 16 vCPUs (AMD EPYC, Intel Xeon).", "melt, quench and vibrations of the glass with PET-MAD, 6 runs (116 atoms): 936 to 1,379 s each on 4 vCPUs (Intel Xeon).", "r²SCAN relaxation of the glass in our DFT code, 6 runs (116 atoms): 225 to 926 s each on 16 vCPUs (AMD EPYC).", "levels of the glass in our DFT code, once with HSE06 and twice with dielectric-dependent PBE0, 6 runs (116 atoms): 407 to 708 s each on 16 vCPUs (AMD EPYC, Intel Xeon).", "melt and quench of the film with PET-MAD, 16 runs (174 atoms): 967 to 1,529 s each on 4 vCPUs (Intel Xeon).", "relaxation of the sheet on the film with PET-MAD and D3, 16 runs (210 atoms): 500 to 803 s each on 4 vCPUs (AMD EPYC).", "r²SCAN+rVV10 relaxation of the stack in our DFT code, 16 runs (210 atoms): 131 to 244 s each on 16 vCPUs (AMD EPYC)."]}